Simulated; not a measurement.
{"formula": "Tl2MnSnTe4", "space_group": "I-42m", "property": "lattice thermal conductivity", "of": {"temperature_K": 300}, "method": {"name": "the phonons' Boltzmann equation with three-phonon, four-phonon and isotope scattering but none by spins, and wave-like tunnelling between branches, on forces from r²SCAN+rVV10", "program": "The DFT code, phono3py 4.13 and FourPhonon 1.3, with our own scripts for the force constants", "known_error": "In our test of r²SCAN near 300 K on 7 crystals with such strongly damped phonons, it was typically a factor of 1.4 from the measured value, and mostly too low. None of those was a metal or a magnet, or held hydrogen."}, "notes": ["The conductivity is a mean over directions, for the perfect lattice as it is at 0 K, whether or not that survives to this temperature.", "The forces are those of the antiferromagnetic state that was calculated, at 0 K. Heat that the spins carry is left out, and so is their scattering of phonons. That scattering would lower the lattice's part, above all where the spins are disordered. In our test at 300 K, MnF₂, MnO and MnTe, and NiO and Fe₂O₃ with a U, came out at 0.7 to 1.4 times their measured conductivities, but Cr₂O₃ at 3.4 times.", "The strongest bonds set the cubic forces' share, which says little of a loosely held atom.", "The carriers' medians are weighted by the heat that each mode carries, and that of the free path needn't be the product of the other two. These medians follow whichever modes still carry the heat, so more scattering can raise them.", "The carriers' speed along a direction is only its part that way, and the figures that name no direction are of the mean.", "Branches are counted from the lowest at each wavevector.", "The phonons' mesh has 1,458 wavevectors, and a listed mode's share of the heat is that of all its equivalent wavevectors together. The modes nearest Γ also stand for the longer waves that the mesh misses, so their shares, and those of the lowest frequencies, depend on the mesh. The four-phonon rates are sampled at random, so the lifetime and share of a mode that is scattered mostly that way can be far off.", "Tunnelling between branches is in the conductivity, and is left out of the shares of the heat and of the medians.", "The heat capacity and the diffusivity too are the vibrations' alone.", "Wavevectors q are in the reciprocal axes of the conventional cell.", "The vibrations are calculated without spin–orbit coupling, which can shift them with such heavy atoms.", "The remaining notes are on the crystal's structure and ground state.", "Without a U, the gap in r²SCAN+rVV10 of a compound with moments on an open d shell can be several times too narrow.", "With spin–orbit coupling a gap in r²SCAN+rVV10 is usually too narrow, so it needn't be nearer the real one than the gap without.", "r²SCAN+rVV10 can choose the wrong magnetic order, or give one to a crystal that really has none."], "caution": "Some of these results are doubtful; see the notes after them.", "values": {"conductivity_W_per_m_K": 0.4, "conductivity_by_axis_W_per_m_K": {"a": 0.28, "b": 0.28, "c": 0.66}, "isotopically_pure_conductivity_W_per_m_K": 0.41, "conductivity_in_100_nm_grains_W_per_m_K": 0.35, "conductivity_by_axis_within_one_100_nm_grain_W_per_m_K": {"a": 0.23, "b": 0.23, "c": 0.59}, "frequency_below_which_heat_is_carried_in_100_nm_grains_cm-1": {"50%": 34, "90%": 174}, "percent_of_heat_by_the_lowest_three_branches_in_100_nm_grains": 45, "lattice_thermal_diffusivity_mm2_per_s": 0.32, "isochoric_heat_capacity_MJ_per_m3_K": 1.27, "heat_carriers": {"median_free_path_nm": 3.8, "median_speed_km_per_s": 1.2, "median_lifetime_ps": 3.5, "percent_of_heat_capacity_that_carries_half_the_heat": 1.6}, "heat_carriers_along_the_best_direction": {"median_speed_km_per_s": 0.95, "median_lifetime_ps": 2.6, "percent_of_heat_capacity_that_carries_half_the_heat": 3.1}, "heat_carriers_along_the_worst_direction": {"median_speed_km_per_s": 0.84, "median_lifetime_ps": 14, "percent_of_heat_capacity_that_carries_half_the_heat": 0.2}, "frequency_below_which_heat_is_carried_cm-1": {"50%": 23, "90%": 172}, "percent_of_heat_by_frequency_cm-1": {"0 to 20": 46, "20 to 40": 19, "40 to 60": 12, "60 to 80": 7, "80 to 100": 2, "100 to 120": 1, "120 to 140": 1, "140 to 160": 0, "160 to 180": 4, "180 to 200": 7}, "percent_of_heat_by_branch": {"1": 16, "2": 21, "3": 17, "4": 2, "5": 7, "6": 5, "7 to 24": 33}, "modes_that_carry_the_most_heat": [{"branch": 3, "at": "q = (1/9, 0, 0)", "equivalent_wavevectors": 4, "frequency_cm-1": 10, "speed_km_per_s": 2.3, "lifetime_ps": 41, "percent_of_heat": 4.8}, {"branch": 3, "at": "q = (1/9, 0, 1/9)", "equivalent_wavevectors": 8, "frequency_cm-1": 18, "speed_km_per_s": 2.4, "lifetime_ps": 14, "percent_of_heat": 3.6}, {"branch": 2, "at": "q = (1/9, 0, 0)", "equivalent_wavevectors": 4, "frequency_cm-1": 6, "speed_km_per_s": 1.4, "lifetime_ps": 75, "percent_of_heat": 3.2}, {"branch": 3, "at": "q = (0, 0, 1/9)", "equivalent_wavevectors": 2, "frequency_cm-1": 15, "speed_km_per_s": 2.7, "lifetime_ps": 29, "percent_of_heat": 3.1}, {"branch": 2, "at": "q = (1/9, 0, 1/9)", "equivalent_wavevectors": 8, "frequency_cm-1": 10, "speed_km_per_s": 1.4, "lifetime_ps": 37, "percent_of_heat": 3.0}, {"branch": 1, "at": "q = (1/9, 0, 1/9)", "equivalent_wavevectors": 8, "frequency_cm-1": 9, "speed_km_per_s": 1.3, "lifetime_ps": 32, "percent_of_heat": 2.4}, {"branch": 3, "at": "q = (1/9, 1/9, 0)", "equivalent_wavevectors": 4, "frequency_cm-1": 14, "speed_km_per_s": 2.3, "lifetime_ps": 20, "percent_of_heat": 2.1}, {"branch": 2, "at": "q = (1/9, 1/9, 1/9)", "equivalent_wavevectors": 8, "frequency_cm-1": 11, "speed_km_per_s": 1.4, "lifetime_ps": 27, "percent_of_heat": 1.9}], "heat_capacity_weighted_anharmonic_linewidth_percent_of_frequency": 7.6, "that_linewidth_without_four_phonon_scattering_percent": 4.8, "cubic_forces_at_classical_thermal_displacements_percent_of_harmonic": 22, "four_phonon_percent_of_heat_carrying_phonons_scattering": 30, "tunnelling_percent_of_conductivity": 18}, "structure": {"cell": {"a": 8.52, "c": 7.067}, "sites": [["Tl", "4c", 0, 0.5, 0], ["Mn", "2a", 0, 0, 0], ["Sn", "2b", 0, 0, 0.5], ["Te", "8i", 0.1774, 0.1774, 0.2491]], "relaxed_in": "r²SCAN+rVV10", "starting_structure": "a measured one from the Crystallography Open Database"}, "ground_state": {"method": "r²SCAN+rVV10", "program": "dft", "energy_above_hull_meV_per_atom": 0, "magnetic_order": "antiferromagnetic"}, "notes_on_the_results": {"notes": ["The force constants were fitted to the forces in 68 randomly displaced supercells, without the long-range forces of Born charges, which couldn't be calculated.", "The conductivity would be 44% higher without four-phonon scattering, and unchanged in the relaxation-time approximation.", "Our own correction for the longest sound waves, which phono3py's mesh samples poorly, gives 10% of the conductivity.", "The grains' walls are taken to scatter every phonon. The conductivity in grains includes 0.07 W/(m K) of tunnelling, which was calculated again with the walls' scattering added to the modes' widths. The values by axis within one grain include tunnelling.", "Tunnelling isn't calculated again for the mean values without four-phonon scattering and with one isotope of each element, but is held at 0.07 W/(m K).", "By the fitted force constants, the lowest optical mode at Γ is 25 cm⁻¹, moving the atoms mostly along c, with 63% of its kinetic energy on Tl and 27% on Te; and the lowest mode of the waves that double the cell, at q = (1/2, 1/2, 0), is 19 cm⁻¹, moving the atoms mostly along c, with 98% of its kinetic energy on Tl. Under 40 cm⁻¹ the fit can be off by tens of cm⁻¹, and can hide a weak instability. A mode can be low because its atoms are heavy, so these shares needn't show which atom is held most loosely.", "At 300 K its phonons are strongly damped. Heat then also shifts their frequencies, which is left out, and can change the value by a third or more.", "A separate calculation of its harmonic spectrum, by frozen waves, found no imaginary mode at its own wavevectors."]}, "run_times": {"this_property": ["Drawing of randomly displaced supercells: 1 s on 4 vCPUs (AMD EPYC).", "r²SCAN+rVV10 single point, 72 runs (spin-polarised): from 21 s (48 atoms, 4 k-points) to 1.9 min (80 atoms, 9 k-points) on 16 vCPUs, summing to 56 min.", "PBEsol+U single point, 4 runs (16 atoms, spin-polarised): from 13 s (3×3×3 k-mesh, light settings) to 42 s (128 k-points) on 4 vCPUs (AMD EPYC), summing to 87 s.", "PBEsol+U relaxation, 2 runs (16 atoms, spin-polarised): 14 s (96 k-points, 2 steps) and 19 s (36 k-points, 7 steps) on 16 vCPUs (AMD EPYC).", "PBEsol+U search for the lowest filling of the orbitals (16 atoms, 8 k-points, spin-polarised, light settings): 20 s on 4 vCPUs (AMD EPYC).", "PBEsol+U single point with band energies, 2 runs (16 atoms, 96 k-points, spin-polarised): 22 s (bands at 16 k-points) and 39 s (bands at 55 k-points) on 16 vCPUs (AMD EPYC).", "PBEsol+U single point with band energies, 2 runs (16 atoms, 96 k-points, bands at 6 k-points, spin-polarised): 46 to 63 s each on 4 vCPUs (AMD EPYC).", "phono3py and FourPhonon, phonon Boltzmann transport with three-phonon scattering and randomly sampled four-phonon processes, after a fit of force constants to given forces (8 atoms, 1,458 three-phonon q-points): 5.1 min on 16 vCPUs (AMD EPYC).", "Together these used 17 vCPU-hours."]}}